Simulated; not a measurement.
{"formula": "AgZnGaSe3", "space_group": "Cm", "property": "barrier to an ion's migration", "of": {"ion": "Ag", "charge": 1, "mechanism": "interstitial", "path": "the easiest"}, "method": {"name": "r²SCAN+rVV10 in a supercell, on paths from nudged elastic bands in the learned potential PET-MAD", "program": "The DFT code, with UPET 0.3.1 and ASE 3.30 for the paths", "known_error": "For insulators' own interstitials we have compared only four barriers with measurements, and plain r²SCAN was 0.2 to 0.4 eV too low for F in three fluorites, and 0.06 for Ag in AgBr."}, "notes": ["The barrier is the least energy, above the lowest form of one isolated interstitial, at which the hops that were found join into an endless path. The energy to make the interstitial, its binding to other defects, and zero-point motion are left out.", "The supercell has 48 atoms and repeats every 9.9 Å, with the crystal's lattice held. The interstitial is made by adding Ag⁺, against a uniform background charge, so no polaron goes with it.", "The potential's own figures, the hops' lengths, the neighbours at the saddle and the size corrections come from structures that the learned potential PET-MAD relaxed and DFT didn't. The potential was trained on r²SCAN, and has no notion of charge.", "Each energy has its own size correction, for the strain between the defect and its periodic copies, which the potential finds in a cell of 288 atoms.", "The search follows a limited number of forms and hops, and can miss a lower path.", "Fixed settings of the search for hops, unless a run says otherwise: BFGS relaxes the defect's forms to 0.015 eV/Å or for 150 steps, whichever comes first. Each hop is first relaxed halfway along, in up to 5 of the roomiest ways past the atoms in between. Only hops that may bear on a barrier, and a few more, get a band, by one of those ways. Another way gets one only if its middle lies below that band's top, so a lower way can be missed. A band starts with 5 to 9 images between its ends, and has springs of 1 eV/Å² and the improved tangent. FIRE moves it to 0.3 eV/Å or for 25 steps, and then, with its top image climbing and looser limits for the others, to 0.04 eV/Å or for 80 steps. A band that passes a resting place is split there. A top image that hasn't settled is then moved on its own, by BFGS. A hop is given up if its ends relax to other places, if over 0.12 eV/Å is left on its top image, or if an atom jumps over 2.2 Å between images. In a larger cell BFGS relaxes each form and saddle to 0.01 eV/Å or for 110 steps, with a saddle kept from moving along its unstable mode, or along its band if none is found. It counts as lost there if its fastest atom's distance to one of its 4 nearest neighbours changes by over 0.3 Å. Any band still running 120 minutes into the search is stopped, and so is any relaxation at 180 minutes.", "Fixed settings of the denser bands in PET-MAD: up to 12 hops that still have no saddle, and may decide the easiest path or the barrier that was asked for, get such bands from two starts, and keep the lower. Those have 7 to 35 images between their ends, whatever number the run has set, and springs of 5 eV/Å². FIRE moves them whole for up to 250 steps, and only then do their top images climb, by BFGS. They are given up 220 minutes into the search, and in this potential the search's other two limits on time are 180 minutes longer than usual.", "Fixed settings of DFT's correction of a hop: it takes up to 10 quasi-Newton steps, which start from the potential's force constants and move no atom over 0.2 Å. They end once the next is predicted to change the energy by under 0.02 eV, or 0.06 after the last that is allowed, and that change is added. A saddle whose first forces reach 0.15 eV/Å (rms) is also tested by a step off it, if any step is left.", "The remaining notes are on the crystal's structure and ground state.", "r²SCAN+rVV10 puts Cu's and Ag's filled d levels too high, so such a compound's gap is typically 0.6 to 1.1 eV too narrow, and can close."], "values": {"barrier_eV": 0.02, "path_crosses_the_crystal": "along b", "hops_calculated_in_DFT": [{"between": "form A and form B", "length_Å": 1.04, "saddle_above_the_lowest_form_eV": 0.0}, {"between": "form B and form B", "atoms_move_by_Å": [0.94, 0.94], "saddle_above_the_lowest_form_eV": 0.02}], "energy_above_the_lowest_form_eV": {"form A": 0.0, "form B": 0.0, "form C": 0.13}, "neighbours_of_the_ion_that_moves_farthest": {"at_the_limiting_saddle": "3 Se at 2.60 to 2.74 Å and 1 Zn at 3.11 Å", "nearest_other_atom_there": "Ag at 2.70 Å", "nearest_Se_there_had_they_not_moved": "2.52 to 2.64 Å"}, "size_correction_in_the_barrier_eV": 0.01, "by_the_learned_potential_alone": {"barrier_eV": 0.02, "energies_along_the_limiting_hop_without_size_correction_eV": [0.0, 0.01, 0.01, 0.01, 0.01, 0.01, 0.0], "limiting_hop_bows_by_Å": 0.0}}, "structure": {"cell": {"a": 13.524, "b": 3.984, "c": 5.9, "beta": 116.03}, "sites": [["Ag", "2a", 0, 0, 0], ["Zn", "2a", 0.3318, 0, 0.345], ["Ga", "2a", 0.6635, 0, 0.6589], ["Se", "2a", 0.1752, 0, 0.9169], ["Se", "2a", 0.4972, 0, 0.2873], ["Se", "2a", 0.8212, 0, 0.5713]], "relaxed_in": "r²SCAN+rVV10", "starting_structure": "a calculated one, made by putting other elements into a structure from the Materials Project or the Crystallography Open Database and relaxing it with the learned potential PET-OMat"}, "ground_state": {"method": "r²SCAN+rVV10", "program": "dft", "energy_above_hull_meV_per_atom": 21, "magnetic_order": "none"}, "notes_on_the_results": {"notes": ["As the potential relaxes it, without DFT, the interstitial can rest in several forms. Form A is at (0.99, 0.44, 0.80), with 1 Zn at 2.75 Å, 6 Se at 2.79 to 3.19 Å, 1 Ga at 2.89 Å and 2 Ag at 2.70 Å. Form B, which is as low, is a pair of Ag atoms 2.70 Å apart, in place of one on a site of Ag. Form C, which is 0.07 eV higher, is at (0.49, 0.50, 0.47), with 4 Se at 2.59 to 2.79 Å, 2 Zn at 2.83 Å, 2 Ga at 3.02 Å and 2 Ag at 2.81 to 2.90 Å. Form D, which is 0.20 eV higher, is at (0.85, 0.00, 0.10), with 2 Zn at 2.68 Å, 6 Se at 2.78 to 3.00 Å, 1 Ga at 2.84 Å and 1 Ag at 2.67 Å.", "For the lowest interstitial, the limiting saddle, the other forms and the other saddle, DFT's energy is that of a structure which the potential relaxed and DFT didn't, since DFT's forces on it were already small. As the potential relaxes it, form A has equivalent places 0.5 Å apart, which the search counts as one. No saddle was sought for the step between them, so if the path needs that step, the barrier may be higher.", "On the potential's interstitial and saddle, r²SCAN+rVV10 found forces of 0.04 eV/Å (rms), for which the change from relaxing, under 0.02 eV, was only estimated.", "Of 40 candidate hops, the potential has a finished band for 29. The search dropped 7 of the 40 beforehand, for lying over about 5 eV halfway or for sliding to another resting place. With no correction for the cell's size, it has the limiting hop's top at 0.01 eV. The lowest hops that this calculation left to the potential are one from form A to form C, in which 2 atoms move together, by 2.87 and 2.10 Å, with its top at 0.15 eV; one from form B to form C, in which 3 atoms move, but not in step, by 3.03, 2.87 and 1.93 Å, at 0.15 eV; one from form B to form C, in which 3 atoms move together, by 2.87, 2.55 and 1.04 Å, at 0.16 eV. Those with no finished band include one from form A to form D, of 4.37 Å, whose roughly relaxed middle lies at 0.34 eV (though its saddle is probably over 0.41).", "By the potential alone, on structures that it relaxed and with its size corrections, joining hops into one network in the bc plane takes 0.28 eV more than its own easiest path.", "Joining hops into one network in all three directions takes 0.72 eV without a size correction, by a calculation that rests partly on structures which only the potential relaxed. As the potential relaxes it, the path of the 0.72 eV hop bows 2.9 Å, so there may be other ways between its ends, which weren't followed.", "In the supercell the potential has 0.01 eV for the saddle that limits its own easiest path, and on the same structures, with no atom moved, a second potential, PET-OMat, has 0.06 eV."]}, "run_times": {"this_property": ["The learned potential PET-MAD, relaxations and nudged elastic bands for an interstitial's hops, then single points of the smaller cell in PET-OMat (49 atoms, at least 29 paths, minima and saddles relaxed again with 289 atoms): 53 min on 16 vCPUs (AMD EPYC).", "The learned potential PET-MAD, finite-difference Hessian to precondition DFT's steps, 5 runs (49 atoms): 25 to 45 s each on 4 vCPUs, summing to 2.8 min.", "r²SCAN+rVV10 single point, 5 runs (49 atoms, 9 k-points, charged cell): 22 to 28 s each on 16 vCPUs (AMD EPYC), summing to 2.2 min.", "Together these used 15 vCPU-hours."]}}